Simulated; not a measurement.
{"formula": "Sr4Au2Zn", "space_group": "R-3m", "property": "orbital make-up of the electronic states", "method": {"name": "r²SCAN, with Löwdin's projections of the states", "program": "our DFT code", "known_error": "In our tests on 61 crystals, our DFT code and VASP agreed within 0.05 eV on a centre and 1 point on a share nine times in ten, but another choice of orbitals often changes a share by 10 to 60% of itself, and typically moves a centre by 0.1 eV, or by 0.3 for an early metal's d and 0.7 for a metal's p."}, "notes": ["Our DFT code projects the states on free atoms' orbitals, made orthogonal by Löwdin's method, and our own script averages over energy, so counts and shares are approximate.", "A shell's centre is the mean energy of the middle 80% of its filled states, over all its element's atoms, and its marks are the means around their 10% and 90% points. Its count includes its share of the bonds, so a formally empty shell has one too.", "In our tests against measurement (in arXiv:1505.05245 and arXiv:2007.11150), r²SCAN put the d states of Zn and Cd 1.6 to 3.2 eV too high.", "Energies are from the Fermi level, and states are counted down to −12 eV, or −17 for Zn 3d. A shell may have gaps between its marks, so its centre is a mean and needn't be a level. Weight in a distant band can pull a mark far out, and the centre too.", "Densities of states are of both spins, and are converged to about 5%, except beside narrow peaks and in dips. Those at the Fermi level are averaged over about 0.1 eV, so beside a steep edge they take in its tail.", "The rest of the states lies in shells that aren't named, such as most elements' outer s, or in no orbital, as between the atoms. Most metals' empty p shells aren't projected on, so their neighbours' counts and shares take in part of that weight.", "The empty d shell of Sr is projected on for the shares, and not for the counts.", "The d shell of Sr is wide enough to take in part of the neighbours' states, so its weight at the Fermi level can be too high.", "These states are calculated without spin–orbit coupling, which would split Au 5d."], "values": {"filled_shells": {"Au 5d": {"electrons_per_atom": 9.8, "centre_eV": -4.74, "lower_mark_eV": -5.0, "upper_mark_eV": -4.6}, "Zn 3d": {"electrons_per_atom": 10.0, "centre_eV": -7.43, "lower_mark_eV": -7.7, "upper_mark_eV": -7.1}}, "states_at_the_fermi_level_per_eV_per_atom": 0.92, "mean_states_per_eV_per_atom_in_ranges_from_the_fermi_level": {"−1.5 to 0 eV": 0.45, "−0.3 to 0 eV": 0.73, "0 to 0.3 eV": 0.81, "0 to 1.5 eV": 0.83}, "shares_at_the_fermi_level_percent": {"Sr 4d": 63, "Au 5d": 2, "the rest": 35}, "states_at_the_fermi_level_per_eV_per_atom_of_its_element": {"Sr 4d": 1.01, "Au 5d": 0.051, "Zn 3d": 0.007}}, "structure": {"cell": {"a": 5.367, "c": 28.332}, "sites": [["Sr", "6c", 0, 0, 0.2055], ["Sr", "6c", 0, 0, 0.3797], ["Au", "6c", 0, 0, 0.09], ["Zn", "3a", 0, 0, 0]], "relaxed_in": "r²SCAN", "starting_structure": "a calculated one from the Alexandria database"}, "ground_state": {"method": "r²SCAN", "program": "our DFT code", "energy_above_hull_meV_per_atom": 54, "magnetic_order": "none"}, "notes_on_the_results": {"notes": ["Within 1.5 eV of the Fermi level the density of states, per eV and atom and averaged over about 0.1 eV, is highest (1.47) at +1.45 eV. Within 1.5 eV of the Fermi level it is lowest (0.17) at −1.35 eV."]}, "run_times": {"this_property": ["Our DFT code, r²SCAN single point with density of states, 2 runs (7 atoms, 8×8×8 k-mesh, 14×14×14 k-mesh for the density of states): 22 to 25 s each on 16 vCPUs (AMD EPYC).", "Of these, the runs added for the analysis of the shells (methods run: r²SCAN) used 5.9 vCPU-minutes.", "Of these, the runs added for the analysis of the Fermi level (methods run: r²SCAN) used 6.7 vCPU-minutes.", "A calculation may also rest on runs that weren't added for it."]}}